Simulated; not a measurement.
{"formula": "V2Co3Ga2", "space_group": "R-3m", "property": "plasma frequency and Fermi velocity", "method": {"name": "r²SCAN", "program": "The DFT code and BoltzTraP2 26.3.1", "known_error": "In our tests on 28 metals, its plasma frequencies missed the measured ones by 13% in the median and were mostly too high, most of all in the magnets Fe and FeSn, at 1.7 and 2.6 times the measured."}, "notes": ["BoltzTraP2 interpolated the bands from 264 irreducible k-points. The sums over the Fermi surface are at 300 K, without spin–orbit coupling. The plasma frequency is Drude's, unscreened. All electrons are taken to have one mean free path λ, which isn't calculated. Correlations that make electrons heavier are left out.", "These are the figures of the magnetic order that is given, and can change much with that order.", "The remaining notes are on the crystal's structure and ground state.", "r²SCAN puts the magnetic metals Cr, Fe and Co too low in energy beside many of their compounds, so one that has been made can seem unstable, most of all where that element is among its competing phases.", "r²SCAN can give a metal moments that are too large, or that the real one lacks, and can choose the wrong order."], "structure": {"cell": {"a": 4.02, "c": 19.165}, "sites": [["V", "6c", 0, 0, 0.3827], ["Co", "3a", 0, 0, 0], ["Co", "6c", 0, 0, 0.2609], ["Ga", "6c", 0, 0, 0.1302]], "relaxed_in": "r²SCAN", "starting_structure": "a calculated one from the Alexandria database"}, "values": {"plasma_frequency_eV": 3.07, "rms_fermi_velocity_1e5_m_per_s": 3.51, "resistivity_times_mean_free_path_1e-16_ohm_m2": 20.2, "lowest_plasma_frequency_eV": 2.83, "highest_plasma_frequency_eV": 3.5, "resistivity_times_mean_free_path_along_best_axis_1e-16_ohm_m2": 16.7, "resistivity_times_mean_free_path_along_worst_axis_1e-16_ohm_m2": 22.6, "spin_polarisation_of_current_percent": -18}, "ground_state": {"method": "r²SCAN", "program": "dft", "energy_above_hull_meV_per_atom": 128, "magnetic_order": "ferrimagnetic"}, "notes_on_the_results": {"notes": ["The plasma frequency is 2.83 eV in the ab plane and 3.50 along c, with a root mean square of 3.07.", "The resistivity times λ is 22.6 × 10⁻¹⁶ Ω m² in the ab plane and 16.7 along c, with a harmonic mean of 20.2.", "The mean plasma frequency is 1.96 eV for the majority spin and 2.36 eV for the minority spin, which add in squares. In these sums the two spins have 0.24 and 0.13 states per eV and atom, with root-mean-square velocities of 2.77 and 4.62 × 10⁵ m/s. With one relaxation time, the current's spin polarisation is 18%, in favour of the minority spin."]}, "run_times": {"this_property": ["r²SCAN single point with band energies, 3 runs (7 atoms, 1,350 k-points, spin-polarised): from 21 s (bands at 98 k-points) to 25 s (bands at 264 k-points) on 16 vCPUs (Intel Xeon), summing to 68 s.", "BoltzTraP2, band interpolation and Boltzmann transport, 2 runs (7 atoms, 5 bands): 5 s (98 irreducible k-points) and 7 s (264 irreducible k-points) on 4 vCPUs (AMD EPYC).", "Together these used 19 vCPU-minutes."]}}